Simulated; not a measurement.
{"formula": "C10H10BCl3CuF4N2S2", "space_group": "P-1", "property": "Bader charges", "method": {"name": "r²SCAN+rVV10, with Bader's analysis of the density", "program": "our DFT code", "known_error": "In our tests on over 100 crystals, our DFT code's and VASP's mean charges of an element differed by 0.01 e in the median, and by about 0.3 e at most, in perchlorates, where our DFT code's match a calculation with all the electrons."}, "notes": ["Sites are numbered by element in the order of the structure's list, and are given only where an element's atoms differ by 0.05 e or more.", "A Bader charge is not an oxidation state: in a salt it's usually smaller, and in an alloy it also counts how the atoms share the space.", "Our own script averages the atoms' charges, and gives any maximum of the density on a bond between two like atoms of a non-metal or metalloid to those atoms.", "The remaining notes are on the crystal's structure and ground state.", "r²SCAN binds monovalent Cu in halides too weakly against divalent Cu and the metal, by 0.3 to 0.5 eV for each Cu atom in our tests against measurement. So it makes the real CuCl, CuBr and CuI unstable, and halides with less Cu too stable.", "Without a U, the gap in r²SCAN+rVV10 of a compound with moments on an open d shell can be several times too narrow.", "r²SCAN+rVV10 can choose the wrong magnetic order, or give one to a crystal that really has none."], "values": {"mean_charges_e": {"N": -1.36, "H": 0.22, "Cu": 0.99, "B": 2.52, "C": 0.19, "S": 0.18, "Cl": -0.6, "F": -0.86}, "charges_of_unlike_sites_e": {"H1": 0.13, "H2": 0.14, "H3": 0.17, "H4": 0.13, "H5": 0.17, "H6": 0.13, "H7": 0.52, "H8": 0.13, "H9": 0.18, "H10": 0.54, "C1": 0.06, "C2": 0.51, "C3": 0.47, "C4": 0.05, "C5": 0.49, "C6": 0.05, "C7": -0.18, "C8": 0.08, "C9": 0.5, "C10": -0.17, "Cl1": -0.56, "Cl2": -0.62, "Cl3": -0.62}, "mean_basin_volumes_Å3": {"N": 13.5, "H": 4.9, "Cu": 11.1, "B": 1.0, "C": 10.4, "S": 24.4, "Cl": 28.7, "F": 16.1}}, "structure": {"cell": {"a": 5.889, "b": 9.765, "c": 14.108, "alpha": 94.8, "beta": 94.57, "gamma": 99.43}, "sites": [["N", "2i", 0.128, 0.1839, 0.1154], ["N", "2i", 0.1977, 0.6633, 0.4328], ["H", "2i", 0.0161, 0.0546, 0.6205], ["H", "2i", 0.0293, 0.3697, 0.1606], ["H", "2i", 0.0643, 0.4544, 0.3944], ["H", "2i", 0.0816, 0.1399, 0.8424], ["H", "2i", 0.2237, -0.0048, 0.0732], ["H", "2i", 0.2841, 0.4923, 0.6997], ["H", "2i", 0.2593, 0.2359, 0.0814], ["H", "2i", 0.2917, 0.7496, 0.7518], ["H", "2i", 0.3173, 0.8735, 0.4698], ["H", "2i", 0.3405, 0.6392, 0.4702], ["Cu", "2i", 0.2754, 0.5848, 0.988], ["B", "2i", 0.2897, 0.2379, 0.4088], ["C", "2i", 0.0053, 0.1641, 0.6204], ["C", "2i", 0.0081, 0.7423, 0.8374], ["C", "2i", 0.0358, 0.56, 0.3876], ["C", "2i", 0.0635, 0.0275, 0.839], ["C", "2i", 0.1041, 0.045, 0.113], ["C", "2i", 0.154, 0.409, 0.6635], ["C", "2i", 0.176, 0.2686, 0.6687], ["C", "2i", 0.1801, 0.8088, 0.7891], ["C", "2i", 0.1799, 0.7984, 0.4303], ["C", "2i", 0.2062, 0.9536, 0.7884], ["S", "2i", 0.4148, 0.2385, 0.7414], ["S", "2i", 0.4145, 0.0299, 0.7171], ["Cl", "2i", 0.0204, 0.383, 0.9216], ["Cl", "2i", 0.4514, 0.8081, 0.0205], ["Cl", "2i", 0.4825, 0.4618, 0.1222], ["F", "2i", 0.0507, 0.2344, 0.4007], ["F", "2i", 0.3432, 0.1265, 0.4575], ["F", "2i", 0.3724, 0.2343, 0.3192], ["F", "2i", 0.3968, 0.3654, 0.4629]], "relaxed_in": "r²SCAN+rVV10", "starting_structure": "a measured one from the Crystallography Open Database"}, "ground_state": {"method": "r²SCAN+rVV10", "program": "our DFT code", "energy_above_hull_meV_per_atom": 172, "magnetic_order": "antiferromagnetic"}, "run_times": {"this_property": ["Our DFT code, r²SCAN+rVV10 single point with Bader charges (66 atoms, 56 k-points, spin-polarised): 4.3 min on 16 vCPUs (AMD EPYC)."]}}